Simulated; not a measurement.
{"formula": "Ag3SbBr2F6", "space_group": "C2/m", "property": "core-level shift in X-ray photoemission", "of": {"line": "Sb 3d", "reference": "antimony, in space group 166"}, "method": {"name": "r²SCAN without spin–orbit coupling, with a core electron taken out of one atom in a supercell of 48 atoms, and the valence electrons relaxed (ΔSCF). Our own script subtracts the reference crystal's result", "program": "VASP 6.6.1, with our DFT code and pydefect 0.10.1 for a charged supercell's images", "known_error": "Our only tests on halides were five lines of Cl, Br and I, whose shifts lay from 0.3 eV below rough measured ones to 1.7 above them, and in oxides with a gap most shifts were about 1 eV too high."}, "notes": ["The hole leaves the supercell charged. The screening part includes a correction of +0.60 eV for its periodic images, with the electrons' permittivity of 2.9 to 3.4 that our DFT code gives in r²SCAN.", "Counted from the valence band's top, as the known error's measurements of such crystals are too, a shift tells as much of that top as of the atom's charge. Counted from the Fermi level, as most spectra are, the line would lie higher by up to that top's real distance from the conduction band. The top is r²SCAN's, whose error differs between kinds of state, so a small shift between two crystals with unlike tops may be the functional's.", "A positive shift is a higher binding energy than the reference's. The initial-state part is from the level's depth in the ground state, and the screening part is positive where the hole is screened less well than in the reference. Satellites, vibrations and surfaces are left out.", "The level's depth is from the crystal's own cell, and the screening part from two runs of the supercell with the same settings, with the hole and without. There the hole's atom is a species of its own, and the others may have softer PAW files.", "The reference was calculated at its measured structure.", "The remaining notes are on the crystal's structure and ground state.", "r²SCAN puts Cu's and Ag's filled d levels too high, so such a compound's gap is typically 1 to 2 eV too narrow, and can close."], "values": {"binding_energy_from_the_valence_band_top_eV": 530.74, "binding_energy_shift_eV": 2.54, "initial_state_part_eV": 0.34, "screening_part_eV": 2.2, "counted_from": "the valence band's top", "reference_counted_from": "the Fermi level"}, "structure": {"cell": {"a": 13.752, "b": 7.054, "c": 4.722, "beta": 92.15}, "sites": [["Ag", "2a", 0, 0, 0], ["Ag", "4f", 0.25, 0.25, 0.5], ["Sb", "2d", 0, 0.5, 0.5], ["Br", "4i", 0.1865, 0, 0.1392], ["F", "4i", 0.3896, 0, 0.7284], ["F", "8j", 0.0602, 0.3072, 0.7266]], "relaxed_in": "r²SCAN", "starting_structure": "a calculated one from the Alexandria database"}, "ground_state": {"method": "r²SCAN", "program": "our DFT code", "energy_above_hull_meV_per_atom": 2, "magnetic_order": "none"}, "run_times": {"this_property": ["Our DFT code, r²SCAN DFPT permittivity and Born charges with their ground state (12 atoms, 90 k-points, further k-points of its own for the field's response): 2.5 min on 16 vCPUs (Intel Xeon).", "pydefect, image-charge correction: 2 s on 4 vCPUs (AMD EPYC).", "Its runs, timed or not, include those on its reference."]}}